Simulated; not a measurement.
{"formula": "Eu3Mg5Ge5", "space_group": "Pnma", "property": "relaxed structure and formation energy", "method": {"name": "r²SCAN", "program": "dft", "known_error": "On alloys and other crystals with few anions or none in our tests, it missed measured formation enthalpies by 0.05 eV per atom and volumes by 1.5% on average. Its competing phases and elements may have used any of our builds. Put on one zero, their energies agreed within 0.13 meV per atom in nine of ten, but about one magnetic run in fifty ended in another state."}, "notes": ["A learned potential took the relaxation's first steps, and DFT finished it. No distortion of lower symmetry was looked for, except any that an order of spins or orbitals brings, so the crystal may be unstable against one.", "The hull is built from a list of measured and predicted phases of these elements, in the same method. Most of those were relaxed by a learned potential and then loosely by DFT, which in a few left the potential's cell as it was.", "The states at the Fermi level are averaged over about 0.1 eV.", "A label such as Eu1 counts that element's sites, in the structure's order.", "Our list of phases has no other structure of this formula, so none was compared.", "r²SCAN puts Eu's filled 4f levels too high, which narrows the gap of a compound of divalent Eu or closes it, and its volume can be 5% too small.", "r²SCAN can choose the wrong magnetic order in a metal."], "values": {"formation_energy_eV_per_atom": -0.583, "energy_above_hull_meV_per_atom": 0, "cohesive_energy_eV_per_atom": 3.24, "band_gap_eV": 0.0, "states_at_fermi_level_per_eV_per_atom": 0.17, "unenhanced_sommerfeld_coefficient_mJ_per_K2_per_mol_of_atoms": 0.41, "density_g_per_cm3": 5.26, "volume_Å3_per_atom": 22.83, "magnetic_order": "ferromagnetic", "kind_of_order_is_decided_in_this_method": true, "net_moment_μB_per_formula_unit": 21.11, "dimensions_of_bonding": 3, "is_polar": false, "nearest_neighbours_Å": {"Ge–Ge": 2.51, "Mg–Ge": 2.67, "Eu–Ge": 3.11}, "neighbours": {"Eu1": "7 Ge at 3.23 to 3.42 Å and 8 Mg at 3.65 to 3.80 Å", "Eu2": "8 Ge (4 at 3.25, 2 at 3.36 and 2 at 3.82 Å), 7 Mg at 3.49 to 3.95 Å and 1 Eu at 3.86 Å [2 more Ge at 4.45 to 4.50 Å]", "Eu3": "6 Ge (2 at 3.11, 2 at 3.18 and 2 at 3.21 Å), 6 Mg at 3.29 to 3.36 Å and 1 Eu at 3.86 Å", "Mg1 and Mg2": "4 Ge at 2.67 to 2.77 Å, 4 Mg at 3.15 to 3.25 Å and 4 Eu at 3.33 to 3.66 Å", "Mg3": "4 Ge (2 at 2.73, 1 at 2.76 and 1 at 2.82 Å), 3 Mg (1 at 2.93 and 2 at 3.20 Å) and 5 Eu (2 at 3.29, 2 at 3.80 and 1 at 3.95 Å)", "Mg4": "4 Ge (1 at 2.71, 2 at 2.80 and 1 at 2.81 Å), 4 Mg (2 at 3.16 and 2 at 3.20 Å) and 4 Eu (1 at 3.32, 2 at 3.62 and 1 at 3.67 Å)", "Mg5": "4 Ge (1 at 2.75 and 3 at 2.79 Å), 3 Mg (1 at 2.93 and 2 at 3.25 Å) and 4 Eu (2 at 3.36 and 2 at 3.72 Å)", "Ge1": "5 Mg at 2.72 to 2.80 Å and 4 Eu (2 at 3.21 and 2 at 3.36 Å)", "Ge2 and Ge5": "1 Ge at 2.51 to 2.58 Å, 4 Mg at 2.67 to 2.77 Å and 4 Eu at 3.18 to 3.42 Å", "Ge3": "6 Mg at 2.73 to 2.81 Å and 3 Eu (1 at 3.30 and 2 at 3.82 Å) [1 more Eu at 3.96 Å]", "Ge4": "2 Ge at 2.51 and 2.58 Å, 1 Mg at 2.82 Å and 6 Eu (2 at 3.11, 2 at 3.23 and 2 at 3.36 Å)"}, "lowest_mixture_of_other_formulas": [{"formula": "Eu2Mg3Ge3", "space_group": "C2/m", "share_of_atoms": 0.839, "formation_energy_eV_per_atom": -0.605, "structure_is_by_analogy": true}, {"formula": "Mg2Ge", "space_group": "Fm-3m", "share_of_atoms": 0.105, "formation_energy_eV_per_atom": -0.351, "structure_is_from": "the Materials Project"}, {"formula": "Eu3Ge5", "space_group": "Cmcm", "share_of_atoms": 0.056, "formation_energy_eV_per_atom": -0.666, "structure_is_from": "the Materials Project"}], "energy_above_that_mixture_meV_per_atom": -2}, "structure": {"cell": {"a": 14.447, "b": 4.484, "c": 18.326}, "sites": [["Eu", "4c", 0.0884, 0.25, 0.1546], ["Eu", "4c", 0.2907, 0.25, 0.9901], ["Eu", "4c", 0.3643, 0.25, 0.1924], ["Mg", "4c", 0.0237, 0.25, 0.439], ["Mg", "4c", 0.0531, 0.25, 0.9566], ["Mg", "4c", 0.2647, 0.25, 0.7757], ["Mg", "4c", 0.3363, 0.25, 0.372], ["Mg", "4c", 0.4623, 0.25, 0.8114], ["Ge", "4c", 0.0788, 0.25, 0.8098], ["Ge", "4c", 0.0873, 0.25, 0.5758], ["Ge", "4c", 0.1503, 0.25, 0.3278], ["Ge", "4c", 0.2558, 0.25, 0.6219], ["Ge", "4c", 0.3685, 0.25, 0.5176]], "relaxed_in": "r²SCAN", "before_relaxation": {"source": "a calculated one from the Materials Project", "space_group": "Pnma", "cell": {"a": 14.536, "b": 4.528, "c": 18.433}, "sites": [["Eu", "4c", 0.0877, 0.25, 0.1536], ["Eu", "4c", 0.2916, 0.25, 0.9874], ["Eu", "4c", 0.3642, 0.25, 0.192], ["Mg", "4c", 0.0231, 0.25, 0.4385], ["Mg", "4c", 0.0529, 0.25, 0.9565], ["Mg", "4c", 0.266, 0.25, 0.7741], ["Mg", "4c", 0.3354, 0.25, 0.3711], ["Mg", "4c", 0.4629, 0.25, 0.8106], ["Ge", "4c", 0.0786, 0.25, 0.8094], ["Ge", "4c", 0.087, 0.25, 0.5753], ["Ge", "4c", 0.1497, 0.25, 0.3257], ["Ge", "4c", 0.2564, 0.25, 0.6211], ["Ge", "4c", 0.368, 0.25, 0.5161]]}}, "notes_on_the_results": {"notes": ["The formation energy is relative to distorted bcc Eu (antiferromagnetic in r²SCAN), hcp Mg and diamond Ge.", "The relaxed crystal is itself among the listed phases, one from the Materials Project, and the Materials Project or the COD lists a sample in its space group."]}, "run_times": {"relaxation_and_ground_state": ["The learned potential PET-OMat, first guess at the structure, which DFT may not use (52 atoms): 10 s on 4 vCPUs (AMD EPYC).", "r²SCAN single point, 28 runs (spin-polarised): from 40 s (52 atoms, 28 k-points, light settings) to 7.1 min (104 atoms, 16 k-points, light settings) on 16 vCPUs (Intel Xeon), summing to 66 min.", "r²SCAN relaxation (52 atoms, 40 k-points, spin-polarised, 4 steps): 2.4 min on 16 vCPUs (Intel Xeon).", "r²SCAN single point with band energies (52 atoms, 84 k-points, bands at 62 k-points, spin-polarised): 15 min on 16 vCPUs (Intel Xeon).", "Together these used 22 vCPU-hours."]}}